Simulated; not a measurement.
{"formula": "PbS2", "space_group": "I4/mcm", "property": "pair of antisites", "of": {"defect": "Pb and S on each other's sites", "ends_as": "another defect, in which an exchanged atom lies far from the site that it was given", "charge": 0}, "method": {"name": "r²SCAN supercell, relaxed in a fixed cell", "program": "dft", "known_error": "It wasn't checked against measurement; in our tests larger cells changed it by up to 0.52 eV, and may change it by more where the two atoms aren't neighbours or leave their sites."}, "notes": ["Two nearby atoms of unlike elements, from among Pb and S, were exchanged in a supercell of 60 atoms that repeats every 10.4 Å, and all atoms were relaxed in the fixed cell.", "Only the neutral defect was calculated, though in a crystal with a gap a charged one may cost less.", "The values leave out spin–orbit coupling.", "The remaining notes are on the crystal's structure and ground state.", "Without spin–orbit coupling, the gap in r²SCAN of a compound of Pb, Bi or Po can be far wider than the real one, as it is in PbTe and Bi₂Te₃.", "With spin–orbit coupling a gap in r²SCAN is usually too narrow, so it needn't be nearer the real one than the gap without."], "caution": "Some of these results are doubtful; see the notes after them.", "values": {"energy_to_exchange_two_nearby_atoms_eV": 1.66}, "structure": {"cell": {"a": 6.153, "c": 7.552}, "sites": [["Pb", "4a", 0, 0, 0.25], ["S", "8h", 0.1194, 0.6194, 0]], "relaxed_in": "r²SCAN", "starting_structure": "a calculated one from the Materials Project"}, "ground_state": {"method": "r²SCAN", "program": "dft", "energy_above_hull_meV_per_atom": 45, "magnetic_order": "none"}, "notes_on_the_results": {"notes": ["The pair is Pb–S (3.10 Å), whose exchange takes 1.66 eV.", "The exchanged S ends 2.0 Å and the exchanged Pb ends 1.6 Å from the site that it was given, so the energy is that of what the swap turns into, and not of a plain pair of antisites. The distances that shorten by 0.4 Å or more, to under 3.6 Å, are 1 S–S from 3.10 to 2.06 Å, 1 Pb–S from 3.10 to 2.68 Å, 1 Pb–S from 4.05 to 2.86 Å, 1 Pb–S from 4.35 to 3.03 Å, 1 Pb–S from 4.41 to 3.24 Å, 1 Pb–S from 4.05 to 3.46 Å and 4 more, which may include new bonds. In all, 2 S and 1 Pb move by 0.7 to 2.0 Å.", "The crystal's gap in r²SCAN is 0.28 eV, and the swap leaves no level deep in it, and no free electrons or holes.", "One Pb lies 7.2 Å away, about as far as the supercell reaches, yet its bond to one S, which is 4.3 Å from the defect, goes from 3.10 to 2.89 Å. So the distortion may be that of the defect and its copies together, and a lone one's may differ. A learned potential (PET-OMat) gave DFT its first guess, and found no other low minimum by pushing the atoms around this pair, leaving aside any in which it goes back. The relaxation kept any symmetry that the pair has, which may be all that stops its atoms from going back."]}, "run_times": {"this_property": ["The learned potential PET-OMat, relaxations of a supercell with an antisite pair (60 atoms, 1 defect position): 51 s on 16 vCPUs (AMD EPYC).", "r²SCAN relaxation in a fixed cell, 2 runs (60 atoms, 8 k-points, 6 steps): 40 to 52 s each on 16 vCPUs (Intel Xeon).", "r²SCAN single point, 3 runs (60 atoms): from 24 s (8 k-points, spin-polarised) to 2.2 min (36 k-points) on 16 vCPUs, summing to 3.7 min.", "r²SCAN single point, 2 runs (6 atoms): 7 s (80 k-points) and 28 s (360 k-points) on 4 vCPUs (Intel Xeon).", "Together these used 99 vCPU-minutes.", "Its runs, timed or not, include those on the perfect crystal."]}}